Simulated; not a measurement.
{"series": "Responses to fields and strains: Hf0.5Zr0.5O2 with 2 Lu on cation sites and 1 anion vacancy, in a cell of 32 formula units, as a (001) film", "what_changes": "the strain", "about": "These values are gathered from the members' own records, and the series may have further members that aren't given here. A pair of members is compared in the methods that have both. The methods disagree on it if two put it in opposite orders, each by more than any stated margin, and it's otherwise too close to tell if one is within that margin. Signs are counted likewise. A percentage is null where the mean size is within the margin. Agreement between methods doesn't show that they're right.", "quantities": [{"quantity": "the polar phase's static permittivity normal to the film", "methods_and_checks": ["DFT, for one domain at 0 K, from structures that the learned potential PET-MAD proposed. Each functional has its own relaxations. Against measurements, the static permittivity of stress-free cells in r²SCAN+rVV10 had errors of −31 to +145% (8 values) in HfO2 and its alloys and −11 to +27% (6 values) in ZrO2 and its alloys."], "members": [{"member": "-2%", "r²SCAN+rVV10": 23.6, "r²SCAN": 24.0, "PBEsol": 24.4, "LDA": 23.6}, {"member": "0%", "r²SCAN+rVV10": 24.1, "r²SCAN": 24.8, "PBEsol": 24.9, "LDA": 23.6}, {"member": "2%", "r²SCAN+rVV10": 25.8, "r²SCAN": 27.0, "PBEsol": 26.8, "LDA": 24.7}], "agreement": {"margin": 0.2, "all methods": {"on_each_member's_sign": {"agree": 3, "disagree": 0}, "on_each_pair's_order": {"agree": 2, "disagree": 0, "too_close_to_tell": 1}}, "r²SCAN against r²SCAN+rVV10": {"on_each_member's_sign": {"agree": 3, "disagree": 0}, "on_each_pair's_order": {"agree": 3, "disagree": 0}, "mean_difference": 0.767, "mean_absolute_difference_as_percent_of_the_mean_size": 3.1, "mean_absolute_difference_in_changes_between_members_as_percent_of_their_mean_size": 36.4}, "PBEsol against r²SCAN+rVV10": {"on_each_member's_sign": {"agree": 3, "disagree": 0}, "on_each_pair's_order": {"agree": 3, "disagree": 0}, "mean_difference": 0.867, "mean_absolute_difference_as_percent_of_the_mean_size": 3.5, "mean_absolute_difference_in_changes_between_members_as_percent_of_their_mean_size": 9.1}, "LDA against r²SCAN+rVV10": {"on_each_member's_sign": {"agree": 3, "disagree": 0}, "on_each_pair's_order": {"agree": 2, "disagree": 0, "too_close_to_tell": 1}, "mean_difference": -0.533, "mean_absolute_difference_as_percent_of_the_mean_size": 2.2, "mean_absolute_difference_in_changes_between_members_as_percent_of_their_mean_size": 50.0}}}, {"quantity": "the polar phase's e33, in C/m²", "methods_and_checks": ["DFT, for one domain at 0 K, from structures that the learned potential PET-MAD proposed. Each functional has its own relaxations. Signs are for an axis along the polarisation, as counted from the fluorite structure. This quantity wasn't checked against measurements in HfO2 or ZrO2."], "members": [{"member": "-2%", "r²SCAN+rVV10": -0.79, "r²SCAN": -0.59, "PBEsol": -0.71, "LDA": -0.93}, {"member": "0%", "r²SCAN+rVV10": -1.34, "r²SCAN": -1.18, "PBEsol": -1.26, "LDA": -1.44}, {"member": "2%", "r²SCAN+rVV10": -1.92, "r²SCAN": -1.86, "PBEsol": -1.85, "LDA": -1.95}], "agreement": {"margin": 0.015, "all methods": {"on_each_member's_sign": {"agree": 3, "disagree": 0}, "on_each_pair's_order": {"agree": 3, "disagree": 0}}, "r²SCAN against r²SCAN+rVV10": {"on_each_member's_sign": {"agree": 3, "disagree": 0}, "on_each_pair's_order": {"agree": 3, "disagree": 0}, "mean_difference": 0.14, "mean_absolute_difference_as_percent_of_the_mean_size": 10.4, "mean_absolute_difference_in_changes_between_members_as_percent_of_their_mean_size": 12.4}, "PBEsol against r²SCAN+rVV10": {"on_each_member's_sign": {"agree": 3, "disagree": 0}, "on_each_pair's_order": {"agree": 3, "disagree": 0}, "mean_difference": 0.0767, "mean_absolute_difference_as_percent_of_the_mean_size": 5.7, "mean_absolute_difference_in_changes_between_members_as_percent_of_their_mean_size": 0.9}, "LDA against r²SCAN+rVV10": {"on_each_member's_sign": {"agree": 3, "disagree": 0}, "on_each_pair's_order": {"agree": 3, "disagree": 0}, "mean_difference": -0.09, "mean_absolute_difference_as_percent_of_the_mean_size": 6.7, "mean_absolute_difference_in_changes_between_members_as_percent_of_their_mean_size": 9.7}}}, {"quantity": "the polar phase's d33 with its plane clamped, in pm/V", "methods_and_checks": ["DFT, for one domain at 0 K, from structures that the learned potential PET-MAD proposed. Each functional has its own relaxations. Signs are for an axis along the polarisation, as counted from the fluorite structure. This quantity wasn't checked against measurements in HfO2 or ZrO2."], "members": [{"member": "-2%", "r²SCAN+rVV10": -1.92, "r²SCAN": -1.43, "PBEsol": -1.78, "LDA": -2.23}, {"member": "0%", "r²SCAN+rVV10": -3.5, "r²SCAN": -3.07, "PBEsol": -3.42, "LDA": -3.76}, {"member": "2%", "r²SCAN+rVV10": -5.49, "r²SCAN": -5.31, "PBEsol": -5.52, "LDA": -5.64}], "agreement": {"margin": 0.05, "all methods": {"on_each_member's_sign": {"agree": 3, "disagree": 0}, "on_each_pair's_order": {"agree": 3, "disagree": 0}}, "r²SCAN against r²SCAN+rVV10": {"on_each_member's_sign": {"agree": 3, "disagree": 0}, "on_each_pair's_order": {"agree": 3, "disagree": 0}, "mean_difference": 0.367, "mean_absolute_difference_as_percent_of_the_mean_size": 10.1, "mean_absolute_difference_in_changes_between_members_as_percent_of_their_mean_size": 8.7}, "PBEsol against r²SCAN+rVV10": {"on_each_member's_sign": {"agree": 3, "disagree": 0}, "on_each_pair's_order": {"agree": 3, "disagree": 0}, "mean_difference": 0.0633, "mean_absolute_difference_as_percent_of_the_mean_size": 2.3, "mean_absolute_difference_in_changes_between_members_as_percent_of_their_mean_size": 4.8}, "LDA against r²SCAN+rVV10": {"on_each_member's_sign": {"agree": 3, "disagree": 0}, "on_each_pair's_order": {"agree": 3, "disagree": 0}, "mean_difference": -0.24, "mean_absolute_difference_as_percent_of_the_mean_size": 6.6, "mean_absolute_difference_in_changes_between_members_as_percent_of_their_mean_size": 4.5}}}, {"quantity": "the tetragonal phase's static permittivity normal to the film, with its fourfold axis in the film's plane", "methods_and_checks": ["DFT, for one domain at 0 K, from structures that the learned potential PET-MAD proposed. Each functional has its own relaxations. Against measurements, the static permittivity of stress-free cells in r²SCAN+rVV10 had errors of −31 to +145% (8 values) in HfO2 and its alloys and −11 to +27% (6 values) in ZrO2 and its alloys."], "members": [{"member": "-2%", "r²SCAN+rVV10": 46.4, "r²SCAN": 53.1, "PBEsol": 49.9, "LDA": 41.0}, {"member": "0%", "note": "In r²SCAN+rVV10, r²SCAN and PBEsol the tetragonal cell has distorted with the cell's own period, and only 42 to 46% of the Hf and Zr that could have eight bonds keep them. That can halve its permittivity. The other methods are in a less distorted form.", "r²SCAN+rVV10": 43.9, "r²SCAN": 61.0, "PBEsol": 42.3, "LDA": 57.7}, {"member": "2%", "note": "In r²SCAN+rVV10 the tetragonal cell has distorted with the cell's own period, and only 0% of the Hf and Zr that could have eight bonds keep them. That can halve its permittivity.", "r²SCAN+rVV10": 19.1}], "agreement": {"margin": 0.4, "all methods": {"on_each_member's_sign": {"agree": 2, "disagree": 0}, "on_each_pair's_order": {"agree": 0, "disagree": 1}}, "r²SCAN against r²SCAN+rVV10": {"on_each_member's_sign": {"agree": 2, "disagree": 0}, "on_each_pair's_order": {"agree": 0, "disagree": 1}, "mean_difference": 11.9, "mean_absolute_difference_as_percent_of_the_mean_size": 26.4, "mean_absolute_difference_in_changes_between_members_as_percent_of_their_mean_size": 416.0}, "PBEsol against r²SCAN+rVV10": {"on_each_member's_sign": {"agree": 2, "disagree": 0}, "on_each_pair's_order": {"agree": 1, "disagree": 0}, "mean_difference": 0.95, "mean_absolute_difference_as_percent_of_the_mean_size": 5.6, "mean_absolute_difference_in_changes_between_members_as_percent_of_their_mean_size": 204.0}, "LDA against r²SCAN+rVV10": {"on_each_member's_sign": {"agree": 2, "disagree": 0}, "on_each_pair's_order": {"agree": 0, "disagree": 1}, "mean_difference": 4.2, "mean_absolute_difference_as_percent_of_the_mean_size": 21.3, "mean_absolute_difference_in_changes_between_members_as_percent_of_their_mean_size": 768.0}}}, {"quantity": "the monoclinic phase's static permittivity normal to the film, with its long axis (when stress-free) along the film's normal and its twofold axis in the film's plane", "methods_and_checks": ["DFT, for one domain at 0 K, from structures that the learned potential PET-MAD proposed. Each functional has its own relaxations. Against measurements, the static permittivity of stress-free cells in r²SCAN+rVV10 had errors of −31 to +145% (8 values) in HfO2 and its alloys and −11 to +27% (6 values) in ZrO2 and its alloys."], "members": [{"member": "-2%", "r²SCAN+rVV10": 15.1, "r²SCAN": 15.4, "PBEsol": 15.7, "LDA": 14.9}, {"member": "0%", "r²SCAN+rVV10": 15.4, "r²SCAN": 15.8, "PBEsol": 16.1, "LDA": 15.2}], "agreement": {"margin": 0.2, "all methods": {"on_each_member's_sign": {"agree": 2, "disagree": 0}, "on_each_pair's_order": {"agree": 1, "disagree": 0}}, "r²SCAN against r²SCAN+rVV10": {"on_each_member's_sign": {"agree": 2, "disagree": 0}, "on_each_pair's_order": {"agree": 1, "disagree": 0}, "mean_difference": 0.35, "mean_absolute_difference_as_percent_of_the_mean_size": 2.3, "mean_absolute_difference_in_changes_between_members_as_percent_of_their_mean_size": 33.3}, "PBEsol against r²SCAN+rVV10": {"on_each_member's_sign": {"agree": 2, "disagree": 0}, "on_each_pair's_order": {"agree": 1, "disagree": 0}, "mean_difference": 0.65, "mean_absolute_difference_as_percent_of_the_mean_size": 4.3, "mean_absolute_difference_in_changes_between_members_as_percent_of_their_mean_size": 33.3}, "LDA against r²SCAN+rVV10": {"on_each_member's_sign": {"agree": 2, "disagree": 0}, "on_each_pair's_order": {"agree": 1, "disagree": 0}, "mean_difference": -0.2, "mean_absolute_difference_as_percent_of_the_mean_size": 1.3, "mean_absolute_difference_in_changes_between_members_as_percent_of_their_mean_size": 0.0}}}]}